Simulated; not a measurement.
{"formula": "MnTeO2", "space_group": "R-3m", "property": "magnetic ground state among collinear orders", "method": {"name": "r²SCAN+U (U = 1.7 eV on Mn)", "program": "dft", "known_error": "On oxides and halides with a U in our tests, it told rightly whether a magnet has a net moment or is an antiferromagnet in 158 of 184, missed measured ordered moments by 0.3 μB on average, and gave an order to 10 of 11 that really have none. Its competing phases and elements may have used any of our builds. Put on one zero, their energies agreed within 0.13 meV per atom in nine of ten, but about one magnetic run in fifty ended in another state."}, "notes": ["The moments are spins alone, and a site's is that within a sphere whose radius is about 0.4 of its atom's shortest bond.", "The values with spin–orbit coupling rest on a further run, with no atom moved and the spins started along c. All the others leave it out."], "caution": "Some of these results are doubtful; see the notes after them.", "structure": {"cell": {"a": 3.25, "c": 19.064}, "sites": [["Mn", "3a", 0, 0, 0], ["Te", "3b", 0, 0, 0.5], ["O", "6c", 0, 0, 0.3904]], "relaxed_in": "r²SCAN+U (U = 1.7 eV on Mn)", "starting_structure": "a calculated one from the Alexandria database"}, "values": {"magnetic_order": "antiferromagnetic", "kind_of_order_is_decided_in_this_method": false, "net_moment_μB_per_formula_unit": 0.0, "site_moments_μB": {"Mn": [4.11, -4.11]}, "with_spin_orbit": {"sizes_of_spin_moments_μB": {"Mn": 4.11}}, "without_it_on_the_same_k_points": {"sizes_of_spin_moments_μB": {"Mn": 4.11}}, "list_of_orders": [{"order": "the ground state's order (spins opposed in 2/3 of the Mn–Mn pairs at 3.25 Å, 2/3 at 5.64 Å and 1/3 at 6.62 Å)", "energy_meV_per_magnetic_atom": -7.8}, {"order": "spins opposed in 2/3 of the Mn–Mn pairs at 3.25 Å, 1/3 at 5.64 Å and 1/3 at 6.62 Å", "energy_meV_per_magnetic_atom": -3.9}, {"order": "spins opposed in none of the Mn–Mn pairs at 3.25 Å, none at 5.64 Å and all at 6.62 Å", "energy_meV_per_magnetic_atom": -0.5}, {"order": "spins opposed in 1/3 of the Mn–Mn pairs at 3.25 Å, 2/3 at 5.64 Å and 1/6 at 6.62 Å", "energy_meV_per_magnetic_atom": -0.1}, {"order": "parallel spins", "energy_meV_per_magnetic_atom": 0}]}, "ground_state": {"method": "r²SCAN+U", "program": "dft", "energy_above_hull_meV_per_atom": 190}, "notes_on_the_results": {"notes": ["By their coarse meshes of k-points, the list's energies can be several meV off.", "The magnetic order is undecided, since the lowest states are too close to rank with confidence. One of them has a net moment of 4.8 μB per formula unit, and the values are for another. Spins are opposed in 2/3 of the Mn–Mn pairs at 3.25 Å. The spins form alternating (101) layers, 2.8 Å apart.", "This is the lowest state found from seven collinear starts. The list's distances and energies, per Mn, are from rougher runs with fewer k-points, on the structure relaxed from parallel spins. With the two compared states relaxed and with the full k-points, this state lies 3.1 meV per Mn below parallel spins. The list leaves out further states, from +11.3 up.", "In its magnetic order, a distortion strains the crystal by up to 0.7%, which is averaged out in the structure that is given. Before that averaging, Mn has 6 O (2 at 2.15 and 4 at 2.18 Å).", "The electrons with a U may settle in several states, and this is the lowest that a search found in this cell.", "The crystal comes out as a metal with its U, which suits insulators: a U favours moments, and an order of charges or orbitals that would open a gap can be missed."]}}